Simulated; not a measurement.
{"formula": "CaMg12", "space_group": "I4/mmm", "property": "relaxed structure and formation energy", "method": {"name": "r²SCAN", "program": "dft", "known_error": "On alloys and other crystals with few anions or none in our tests, it missed measured formation enthalpies by 0.05 eV per atom and volumes by 1.5% on average. Its competing phases and elements may have used any of our builds. Put on one zero, their energies agreed within 0.13 meV per atom in nine of ten, but about one magnetic run in fifty ended in another state."}, "notes": ["A learned potential took the relaxation's first steps, and DFT finished it. No distortion of lower symmetry was looked for, except any that an order of spins or orbitals brings, so the crystal may be unstable against one.", "The hull is built from a list of measured and predicted phases of these elements, in the same method. Most of those were relaxed by a learned potential and then loosely by DFT, which in a few left the potential's cell as it was.", "The states at the Fermi level are averaged over about 0.1 eV.", "A label such as Mg1 counts that element's sites, in the structure's order.", "The formation energy is relative to fcc Ca and hcp Mg.", "Our list of phases has no other structure of this formula, so none was compared."], "values": {"formation_energy_eV_per_atom": -0.016, "energy_above_hull_meV_per_atom": 14, "cohesive_energy_eV_per_atom": 1.76, "band_gap_eV": 0.0, "states_at_fermi_level_per_eV_per_atom": 0.33, "unenhanced_sommerfeld_coefficient_mJ_per_K2_per_mol_of_atoms": 0.77, "density_g_per_cm3": 1.74, "volume_Å3_per_atom": 24.33, "magnetic_order": "none", "dimensions_of_bonding": 3, "is_polar": false, "nearest_neighbours_Å": {"Mg–Mg": 2.95, "Ca–Mg": 3.66}, "neighbours": {"Ca": "20 Mg (4 at 3.66, 8 at 3.69 and 8 at 3.95 Å)", "Mg1": "10 Mg (2 at 2.95, 4 at 3.00 and 4 at 3.16 Å) and 2 Ca at 3.95 Å [icosahedron]", "Mg2": "13 Mg at 3.04 to 3.65 Å and 1 Ca at 3.66 Å", "Mg3": "10 Mg at 3.00 to 3.32 Å and 2 Ca at 3.69 Å [distorted icosahedron]"}, "lowest_mixture_of_other_formulas": [{"formula": "Mg", "share_of_atoms": 0.769}, {"formula": "CaMg2", "space_group": "P6_3/mmc", "share_of_atoms": 0.231, "formation_energy_eV_per_atom": -0.131, "structure_is_from": "the Materials Project"}], "energy_above_that_mixture_meV_per_atom": 14}, "structure": {"cell": {"a": 10.355, "c": 5.9}, "sites": [["Ca", "2a", 0, 0, 0], ["Mg", "8f", 0.25, 0.25, 0.25], ["Mg", "8i", 0.3531, 0, 0], ["Mg", "8j", 0.2853, 0.5, 0]], "relaxed_in": "r²SCAN", "before_relaxation": {"source": "a calculated one, made by putting other elements into a structure from the Materials Project or the Crystallography Open Database and relaxing it with the learned potential PET-OMat", "space_group": "I4/mmm", "cell": {"a": 10.37, "c": 5.944}, "sites": [["Ca", "2a", 0, 0, 0], ["Mg", "8f", 0.25, 0.25, 0.25], ["Mg", "8i", 0.3529, 0, 0], ["Mg", "8j", 0.2855, 0.5, 0]]}}, "notes_on_the_results": {"notes": ["The relaxed crystal is itself among the listed phases, one from Alexandria.", "No moments survive from a start with parallel spins."]}, "run_times": {"relaxation_and_ground_state": ["The learned potential PET-MAD, first guess at the structure, which DFT may not use (13 atoms): 10 s on 4 vCPUs (AMD EPYC).", "r²SCAN single point, 3 runs (13 atoms): from 8 s (96 k-points, light settings) to 16 s (32 k-points, spin-polarised) on 4 vCPUs (AMD EPYC), summing to 36 s.", "r²SCAN relaxation, 2 runs (13 atoms): 10 s (160 k-points, 5 steps) and 11 s (320 k-points, 3 steps) on 16 vCPUs (AMD EPYC).", "r²SCAN single point with band energies (13 atoms, 160 k-points, bands at 84 k-points): 10 s on 16 vCPUs (AMD EPYC).", "Together these used 11 vCPU-minutes."]}}